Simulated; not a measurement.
{"formula": "MgCdSe2", "space_group": "R3m", "property": "point defect", "of": {"defect": "Li on Cd's site"}, "method": {"name": "HSE06 supercell at one k-point, with the atoms held where r²SCAN+rVV10 left them after a search in PBEsol, and corrected for its size", "program": "VASP 6.6.1, with our DFT code for the band gap and the permittivities, and pydefect 0.10.1 for the correction", "known_error": "Only two deep acceptors' levels were checked, which were 0.06 and 0.13 eV deeper than measured; it binds localised holes less deeply than our study in r²SCAN, by up to 2 eV in the widest gaps."}, "notes": ["Charges from +1 to −1 were calculated, in a supercell of 48 atoms whose images lie 11.3 Å apart. There, at one mean-value k-point, away from Γ, VASP relaxed ten defect structures with PBEsol, and then, with r²SCAN+rVV10, the best at each charge that the defect held. A relaxation stops, often at its first step in the second functional, once it is predicted to gain under 4 meV more in the first or 8 meV in the second, and that gain is counted. One that runs out of steps may have up to 50 meV left. The size correction (after Kumagai and Oba) uses a static permittivity of 7.9 to 8.1 by axis.", "This Li has no valence electron left to give once the defect's charge is −1, so at +1 the further holes are on the host's atoms. Only the nearest neighbours are listed, so longer bonds may be left out.", "The remaining notes are on the crystal's structure and ground state.", "The gap in r²SCAN+rVV10 is typically 20 to 30% too narrow, by our tests."], "caution": "Some of these results are doubtful; see the notes after them.", "structure": {"cell": {"a": 4.256, "c": 20.802}, "sites": [["Mg", "3a", 0, 0, 0], ["Cd", "3a", 0, 0, 0.4979], ["Se", "3a", 0, 0, 0.3709], ["Se", "3a", 0, 0, 0.8768]], "relaxed_in": "r²SCAN+rVV10", "starting_structure": "a calculated one from the Alexandria database"}, "values": {"host_band_gap_eV": 2.31, "stable_charges": null, "transition_levels": [{"charges": "+1/-1", "above_valence_band_eV": null, "below_conduction_band_eV": null}]}, "ground_state": {"method": "r²SCAN+rVV10", "program": "our DFT code", "energy_above_hull_meV_per_atom": 15, "magnetic_order": "none"}, "notes_on_the_results": {"notes": ["VASP then ran HSE06 on three of the defect's structures and on the perfect cell, with the atoms held. Those are the states that were stable in r²SCAN or might become so, and the hybrid hasn't tested any other charge. The valence-band top is the perfect cell's highest level, moved by r²SCAN's step from its k-point to the true top, and the gap of 2.3 eV is HSE06's by our DFT code.", "As the Fermi level rises through the gap, the defect's charge seems to go from +1 to −1. (+1/−1) isn't settled: at a charge of 0, the study in r²SCAN, with self-interaction taken out, traps its hole, and the hybrid binds it less than that study does, and by under 0.6 eV if at all, on a structure from that study. Whatever that state's energy, the charges +1 and −1 cross 0.32 eV above the valence-band top and 1.99 eV below the conduction-band bottom, so the acceptor level is at least that deep. The charge of +1 may not be stable at all, since the state at a charge of 0 may lie lower.", "Counting from the valence-band top, the study from r²SCAN+rVV10's energies, in the same gap, has (0/−1) at 0.48 eV. That study's energy at a charge of 0 isn't plain r²SCAN's, whose self-interaction tends to spread a carrier. The trapped hole's energy is taken from its orbital, as calculated in the same structure without that carrier.", "At a charge of −1, it has 4 Se at 2.53 Å, where Cd had 4 Se at 2.64 Å. At a charge of +1, it has 4 Se at 2.41 to 2.56 Å, where Cd had 4 Se at 2.64 Å, and lies 0.6 Å off the site, and 2 Se atoms have moved 0.9 to 1.0 Å off their sites, and two Se have formed a bond of 2.43 Å.", "With self-interaction taken out, the study in r²SCAN traps a hole 0.48 eV from the valence-band top, at a charge of 0. Methods can differ by half an eV or more on such a carrier, even on one structure.", "These further numbers aren't settled. A state at a charge of 0 isn't counted, since a carrier is bound less than in r²SCAN with its self-interaction taken out. If it is counted, then by HSE06's own states, at +1, 0 and −1, the metastable (0/−1) lies 0.07 eV above the valence-band top. The energy of so spread a hole depends on the cell. At its one k-point, the perfect crystal's highest filled level lies 0.15 eV below the valence-band top, and the hole gains up to 0.10 eV by exchange with itself.", "No starting structure put a second hole into the first one's distortion, so a state with two may lie lower than any here, which would deepen its level or add one.", "Another form of this crystal is 1 meV per atom lower, so this one may be unstable to a distortion that this supercell can't hold."]}, "run_times": {"this_property": ["Our DFT code, r²SCAN single point, 2 runs (4 atoms): 6 s (108 k-points) and 9 s (392 k-points) on 4 vCPUs (AMD EPYC).", "Our DFT code, r²SCAN single point with band energies, 3 runs (4 atoms): from 6 s (108 k-points, bands at 3 k-points) to 9 s (108 k-points, bands at 68 k-points) on 4 vCPUs, summing to 21 s.", "Our DFT code, HSE06 single point (4 atoms, 108 k-points): 11 s on 16 vCPUs (Intel Xeon).", "Our DFT code, r²SCAN DFPT Γ-point phonons, permittivity and Born charges with their ground state (4 atoms, 196 k-points, further k-points of its own for the field's response): 69 s on 4 vCPUs (Intel Xeon).", "pydefect, finite-size charge corrections, 18 runs: 1 to 3 s each on 4 vCPUs, summing to 35 s.", "Its runs, timed or not, include those on the perfect crystal, and the semilocal search for the defect's structures."]}}